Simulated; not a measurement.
{"formula": "GaTaO4", "space_group": "Cmmm", "property": "effective masses", "method": {"name": "r²SCAN without spin–orbit coupling or phonons, as the bare bands' conductivity masses, averaged over each edge's carriers at 300 K", "program": "The DFT code and BoltzTraP2 26.3.1", "known_error": "In our tests against HSE06 with spin–orbit coupling, r²SCAN's mean masses were 8% off for the electrons of 12 semiconductors and 13% off for the holes of nine, which were mostly too light."}, "notes": ["A carrier's mass is the harmonic mean over directions.", "The distance to the next band is the least at one k-point, among the states within 0.1 eV of the edge.", "The remaining notes are on the crystal's structure and ground state.", "The gap in r²SCAN is typically 20 to 30% too narrow, by our tests."], "caution": "The crystal's structure or ground state is in some doubt; see the notes after the results.", "values": {"electron_mass_mₑ": 0.72, "electron_masses_by_direction_mₑ": {"along c": 0.43, "along a": 1.1, "along b": 1.1}, "electron_density_of_states_mass_mₑ": 0.76, "effective_density_of_conduction_states_at_300_K_per_cm3": 1.7e+19, "conduction_bottom_at": "Γ", "distance_to_the_next_conduction_band_eV": 2.21, "hole_mass_mₑ": 1.8, "hole_masses_by_direction_mₑ": {"along a": 1.7, "along b": 1.9, "along c": 1.9}, "hole_density_of_states_mass_mₑ": 1.8, "effective_density_of_valence_states_at_300_K_per_cm3": 6e+19, "valence_top_at": "Γ", "distance_to_the_next_valence_band_eV": 0.42}, "structure": {"cell": {"a": 6.472, "b": 6.667, "c": 3.025}, "sites": [["Ga", "2a", 0, 0, 0], ["Ta", "2c", 0.5, 0, 0.5], ["O", "4h", 0.1956, 0, 0.5], ["O", "4i", 0, 0.3061, 0]], "relaxed_in": "r²SCAN", "starting_structure": "a calculated one from the Alexandria database"}, "ground_state": {"method": "r²SCAN", "program": "dft", "energy_above_hull_meV_per_atom": 30, "magnetic_order": "none"}, "notes_on_the_results": {"notes": ["The remaining notes are on the crystal's structure and ground state.", "The crystal lies 30 meV per atom above another structure of this formula, one built by analogy with a form of InTaO₄, in space group P2/c."]}, "run_times": {"this_property": ["r²SCAN single point with band energies, 5 runs (6 atoms, 128 k-points): from 5 s (bands at 191 k-points) to 7 s (bands at 271 k-points) on 4 vCPUs (AMD EPYC), summing to 31 s.", "BoltzTraP2, band interpolation and Boltzmann transport (6 atoms, 3 bands, 580 irreducible k-points): 7 s on 4 vCPUs (AMD EPYC).", "Together these used 2.5 vCPU-minutes."]}}